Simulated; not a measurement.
{"formula": "MnFeSb6", "space_group": "C2/m", "property": "electric field gradients and quadrupole couplings", "method": {"name": "r²SCAN+rVV10", "program": "dft", "known_error": "In our tests on 74 crystals, none a known magnet or with a U, 83 quadrupole couplings lay typically 10% from the measured ones, but small ones can be far off, and in four salts with nearly degenerate d orbitals Fe's Mössbauer splittings were mostly 1.6 to 3 times too large."}, "notes": ["The gradients are for atoms at rest. Vzz is the tensor's principal value of largest size. A coupling is the size of eQVzz/h, for the isotope's tabulated quadrupole moment Q (Stone, IAEA, INDC(NDS)-0833, 2021). A site's number counts its element's sites in the structure's order.", "Spin–orbit coupling is left out, which can move the gradients at and beside Sb. In our tests it moved some heavy elements' by next to nothing, and Bi's in Bi₂Se₃ by over half.", "The gradients are those of the magnetic state, whose order, uneven filling of the orbitals or slight distortion can give a site a gradient or an asymmetry that the structure's symmetry forbids. Where it makes a site's atoms differ, the largest is given. An NQR line leaves out the hyperfine field of that order, which would split it.", "The remaining notes are on the crystal's structure and ground state.", "r²SCAN puts the magnetic metals Cr, Fe and Co too low in energy beside many of their compounds, so one that has been made can seem unstable, most of all where that element is among its competing phases.", "r²SCAN+rVV10 can give a metal moments that are too large, or that the real one lacks, and can choose the wrong order."], "caution": "Some of these results are doubtful; see the notes after them.", "structure": {"cell": {"a": 13.038, "b": 9.192, "c": 9.278, "beta": 134.62}, "sites": [["Mn", "4e", 0.25, 0.25, 0], ["Fe", "4f", 0.25, 0.25, 0.5], ["Sb", "4i", 0.1484, 0, 0.7993], ["Sb", "4i", 0.176, 0, 0.5175], ["Sb", "8j", 0.0108, 0.3439, 0.35], ["Sb", "8j", 0.1545, 0.1624, 0.1666]], "relaxed_in": "r²SCAN+rVV10", "starting_structure": "a calculated one from the Alexandria database"}, "values": {"sites": {"Mn": {"Vzz_1e21_V_per_m2": 0.6, "asymmetry": 0.85, "isotope": "55Mn", "quadrupole_coupling_size_MHz": 4.78, "highest_NQR_line_MHz": 1.29}, "Fe": {"Vzz_1e21_V_per_m2": -1.27, "asymmetry": 0.89}, "Sb1": {"Vzz_1e21_V_per_m2": -12.5, "asymmetry": 0.74, "Vzz_axis": "along b", "isotope": "121Sb", "quadrupole_coupling_size_MHz": 164, "highest_NQR_line_MHz": 45.2}, "Sb2": {"Vzz_1e21_V_per_m2": -31.3, "asymmetry": 0.52, "Vzz_axis": "along b", "isotope": "121Sb", "quadrupole_coupling_size_MHz": 411, "highest_NQR_line_MHz": 118}, "Sb3": {"Vzz_1e21_V_per_m2": -21.2, "asymmetry": 0.59, "Vzz_axis": "at 18° to its shortest bond (to Fe)", "isotope": "121Sb", "quadrupole_coupling_size_MHz": 279, "highest_NQR_line_MHz": 78.9}, "Sb4": {"Vzz_1e21_V_per_m2": -21.3, "asymmetry": 0.62, "Vzz_axis": "at 22° to its shortest bond (to Fe)", "isotope": "121Sb", "quadrupole_coupling_size_MHz": 279, "highest_NQR_line_MHz": 78.6}}}, "ground_state": {"method": "r²SCAN+rVV10", "program": "dft", "energy_above_hull_meV_per_atom": 36, "magnetic_order": "ferrimagnetic"}, "notes_on_the_results": {"notes": ["By Löwdin's projections, Sb2's p orbital along the axis of Vzz holds 1.25 electrons, and the two across it 0.99 each on average; Sb3's p orbital along the axis of Vzz holds 1.25 electrons, and the two across it 1.06 each on average; Sb4's p orbital along the axis of Vzz holds 1.26 electrons, and the two across it 1.06 each on average. These counts move charge from anions to cations, so they compare only between sites with like neighbours, and to about 0.03 electron. In our tests such counts followed large changes of a gradient, but not always those of about 10%.", "At Mn and Fe, a coarser mesh of k-points may change the gradient by up to a quarter, or by 0.04 × 10²¹ V/m² where it is small.", "Where the asymmetry is near 1, Vzz's sign and axis say little."]}, "run_times": {"this_property": ["r²SCAN+rVV10 single point with electric field gradients, 2 runs (16 atoms, spin-polarised): 2.3 min (252 k-points) and 4.2 min (500 k-points) on 16 vCPUs (AMD EPYC).", "r²SCAN+rVV10 single point (16 atoms, 252 k-points, spin-polarised): 83 s on 16 vCPUs (AMD EPYC).", "Together these used 2.1 vCPU-hours."]}}